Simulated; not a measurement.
{"molecule": "AlMe3(SMe2)", "what": "The cross section and rate for the ionisation of (dimethyl sulfide)trimethylaluminium by electrons, with its polarisability, in the gas", "formula": "C5H15AlS", "ligands": {"Me": "methyl", "SMe2": "dimethyl sulfide"}, "about": "Each species is calculated as one molecule in vacuum, in its lowest form found. Molecules are chosen to fill series, and some have never been made.", "series": ["The ions of MMe3(SMe2), in the gas", "The ions of Al(SMe2)X3, in the gas", "The ions of AlMe3L (L neutral), in the gas"], "method": {"structure": "The lowest form found of the neutral, a singlet, from starts that the learned potential OrbMol-v2 proposed. It was relaxed in ωB97X-D3(BJ), in PySCF.", "cross_section": "The binary-encounter-Bethe (BEB) model of Kim and Rudd (Phys. Rev. A 50, 3954), a formula with no fitted constant, on the binding and kinetic energies of Hartree–Fock orbitals from PySCF 2.15.1. Those are in def2-TZVP. The level with the largest share (98%) of the orbital that ωB97X-D3(BJ)'s ion lacks is moved to ωB97M-V's vertical ionisation energy, as is any that lies above that, and the others keep Hartree–Fock's energies, which are often too deep. The rates depend strongly on those levels, so they're rougher than the peak. It's the total over all the ions that a collision gives, but leaves out excitation followed by autoionisation. Orbitals of like energies are listed together. Atoms beyond Ne have that basis uncontracted, and SBKJC core potentials, after Huo and Kim (Chem. Phys. Lett. 319, 576). Ionisation from those cores is left out.", "on_G₀W₀'s_levels": "The same sum, on ωB97X-D3(BJ)'s orbitals in that basis, with their binding energies from PySCF's G₀W₀ (density-fitted, by analytic continuation), and with no level moved. Each estimates a band of the photoelectron spectrum, without spin–orbit coupling, though beyond about 20 eV a real band often breaks up into satellites. Levels that DFT puts deeper than 40 eV only keep DFT's energies, and are marked so. A level's make-up is Löwdin's, in the free atoms' orbitals.", "dipole_and_polarisability": "ωB97M-V without its VV10 term, in PySCF, with all electrons in x2c-TZVPPall and diffuse functions. The polarisability is the electronic part alone, from the dipole in small static fields."}, "checks_against_measurements": ["On 13 measured peak cross sections of main-group molecules (etchants, CO2 and halides of Si, Ga, Ge and Sn), BEB on Hartree–Fock's levels is off by a mean of 1.54 Å² (20.6%), and it misses the limits that were set beforehand (20% in values, 50% in their differences, and 85% of those with the right sign). Its mean signed error is -9.8%, and its largest is 3.71 Å². Its differences between related molecules are 38% off, and 10 of the 11 that are clearly not zero have the right sign. On those 13, BEB on G₀W₀'s levels is off by 22.7%, and misses the limits too. On 7 more (alcohols, oxides of nitrogen and C2H2), which are too few to judge, the two are off by 12.5% and 20.6%, or 16.1% and 19.5% with a rough value for SiMe4.", "The rates, and the cross sections away from the peak, aren't checked.", "On 240 measured photoelectron bands up to 20 eV, of 50 small closed-shell molecules with no metal (matched in order), G₀W₀ is off by a mean of 0.24 eV (1.6%) and at most 1.0 eV, which passes the limit of 3% that was set beforehand. On 58 measured first bands of closed shells, many with heavy atoms, G₀W₀ is off by a mean of 0.15 eV (1.3%) and at most 0.5 eV, which passes the limit of 3% that was set beforehand. Radicals' aren't checked.", "On 16 measured polarisabilities (of hydrides, halides, three metallocenes and OsO4), ωB97M-V is off by a mean of 0.31 Å³ (3.6%), which passes the limit of 6% that was set beforehand, as do its trends. It had no case like this one, so this counts as unchecked."], "vertical_ionisation_energy_eV": {"ωB97M-V": 8.99, "PBE0-D3(BJ)": 8.68, "r²SCAN-D4": 8.49, "B2GP-PLYP-D3(BJ)": 8.94, "CCSD(T)": 9.11}, "Hartree–Fock_orbitals_[binding_eV,kinetic_eV,electrons]": [[10.0, 27.5, 4, "moved to the ionisation energy"], [10.6, 23.4, 2], [12.6, 23.9, 2], [13.6, 25.2, 6], [14.0, 23.6, 6], [14.2, 22.5, 2], [14.5, 29.0, 2], [16.2, 26.9, 2], [16.6, 26.0, 2], [17.4, 23.3, 4], [23.0, 25.5, 2], [24.0, 32.2, 4], [24.4, 30.2, 2], [26.7, 34.0, 2], [30.2, 21.6, 2], [305.0, 435.9, 10]], "BEB_cross_section_Å²": {"10 eV": 0.378, "12 eV": 1.34, "15 eV": 3.5, "20 eV": 8.59, "30 eV": 15.6, "50 eV": 21.1, "70 eV": 21.9, "100 eV": 20.9, "200 eV": 16.1, "500 eV": 9.2, "1000 eV": 5.52}, "its_peak": {"eV": 68, "Å²": 21.9}, "BEB_rate_coefficient_for_Maxwellian_electrons_m³_per_s": {"kT = 2 eV": {"value": 7e-16, "with_the_methods'_highest_and_lowest_ionisation_energies": [6.6e-16, 9e-16]}, "kT = 3 eV": {"value": 5.2e-15, "with_the_methods'_highest_and_lowest_ionisation_energies": [5e-15, 6e-15]}, "kT = 5 eV": {"value": 3.2e-14, "with_the_methods'_highest_and_lowest_ionisation_energies": [3.1e-14, 3.4e-14]}, "kT = 10 eV": {"value": 1.6e-13, "with_the_methods'_highest_and_lowest_ionisation_energies": [1.6e-13, 1.7e-13]}}, "on_G₀W₀'s_levels": {"G₀W₀_levels_[binding_eV,kinetic_eV,electrons,make-up]": [[9.3, 28.2, 4, "76% C 2p"], [10.0, 23.8, 2, "63% S 3p, 21% C 2p"], [11.9, 24.3, 2, "37% S 3p, 36% C 2p"], [12.9, 25.9, 6, "59% C 2p, 39% H 1s"], [13.3, 23.7, 8, "55% C 2p, 31% H 1s"], [13.8, 29.8, 2, "56% C 2p, 22% H 1s"], [15.2, 27.3, 2, "60% C 2p, 36% H 1s"], [15.6, 26.2, 2, "55% C 2p, 25% H 1s"], [16.2, 23.3, 4, "55% C 2p, 28% H 1s"], [20.6, 27.3, 2, "27% H 1s, 26% S 3s"], [21.1, 32.0, 6, "49% C 2s, 38% H 1s"], [23.7, 34.9, 2, "52% C 2s, 34% H 1s"], [26.0, 21.3, 2, "37% S 3s, 31% C 2s"], [279.1, 435.5, 10, "99% C 1s", "DFT's"]], "BEB_cross_section_Å²": {"10 eV": 0.229, "12 eV": 1.25, "15 eV": 4.04, "20 eV": 9.7, "30 eV": 17.5, "50 eV": 23.1, "70 eV": 23.8, "100 eV": 22.6, "200 eV": 17.3, "500 eV": 9.85, "1000 eV": 5.89}, "its_peak": {"eV": 66, "Å²": 23.8}, "BEB_rate_coefficient_for_Maxwellian_electrons_m³_per_s": {"kT = 2 eV": 7.1e-16, "kT = 3 eV": 5.6e-15, "kT = 5 eV": 3.5e-14, "kT = 10 eV": 1.8e-13}, "agreement": "Its first level, at 9.30 eV, is 3% above ωB97M-V's vertical ionisation energy. Its peak is 9% above that on Hartree–Fock's levels, and its rate at kT = 3 eV is 8% above theirs."}, "in_ωB97M-V": {"dipole_moment_D": 4.26, "mean_polarisability_Å³": 17.0}, "atoms_in_ωB97X-D3(BJ)_Å": "Al 0.000 0.000 0.000; C -1.708 -0.982 0.106; H -2.232 -0.968 -0.866; H -2.409 -0.545 0.839; H -1.570 -2.044 0.375; C -0.115 1.971 -0.140; H -0.966 2.403 0.416; H 0.797 2.507 0.177; H -0.271 2.246 -1.200; C 1.543 -0.868 -0.875; H 2.473 -0.276 -0.803; H 1.349 -1.007 -1.954; H 1.755 -1.872 -0.466; C -0.313 0.882 3.208; S 0.733 -0.290 2.340; C 2.300 0.583 2.340; H -1.338 0.490 3.163; H -0.279 1.861 2.713; H 0.002 0.965 4.258; H 2.194 1.560 1.850; H 2.665 0.704 3.369; H 3.008 -0.033 1.770", "run_times": ["ωB97X-D3(BJ) relaxations of a neutral species, with its vibrations, and its single points in four functionals and with spin–orbit coupling, and its ions at that structure, its Hartree–Fock orbitals and its dipole in small fields, in PySCF (22 atoms): 567 s on 8 vCPUs (AMD EPYC).", "ωB97X-D3(BJ) single points of a neutral and its cation, with the neutral's Hartree–Fock orbitals and G0W0 levels, in PySCF (22 atoms): 92 s on 8 vCPUs (Intel Xeon)."]}